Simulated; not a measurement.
{"formula": "Li2CeSbS4", "space_group": "Imma", "property": "relaxed structure and formation energy", "method": {"name": "r²SCAN", "program": "dft", "known_error": "On compounds other than oxides and halides in our tests, it missed measured formation enthalpies by 0.06 eV per atom and volumes by 1.6% on average. Its competing phases and elements may have used any of our builds. Put on one zero, their energies agreed within 0.13 meV per atom in nine of ten, but about one magnetic run in fifty ended in another state."}, "notes": ["A learned potential took the relaxation's first steps, and DFT finished it. No distortion of lower symmetry was looked for, except any that an order of spins or orbitals brings, so the crystal may be unstable against one.", "The values with spin–orbit coupling rest on a further run, with no atom moved and the spins started along c. All the others leave it out.", "The hull is built from a list of measured and predicted phases of these elements, in the same method. Most of those were relaxed by a learned potential and then loosely by DFT, which in a few left the potential's cell as it was.", "A label such as Li1 counts that element's sites, in the structure's order.", "The formation energy is relative to bcc Li, fcc Ce, rhombohedral Sb and orthorhombic S₈.", "Our list of phases has no other structure of this formula, so none was compared.", "r²SCAN leaves the 4f electron of trivalent Ce at the Fermi level, which can make an insulator a metal. A partly filled 4f shell has several states in r²SCAN, and a calculation can end in one that is up to 0.1 eV per atom above the lowest.", "Beside the open 4f shell of trivalent Ce, Eu or Yb, the gap in r²SCAN usually opens at the 4f levels, and was 4 to 8 times too narrow in our tests on five oxides.", "r²SCAN can choose the wrong magnetic order, or give one to a crystal that really has none.", "The moment on Ce is the spin alone, without the orbital moment, which opposes the spin and is usually larger."], "caution": "Some of these results are doubtful; see the notes after them.", "values": {"formation_energy_eV_per_atom": -1.382, "energy_above_hull_meV_per_atom": 57, "cohesive_energy_eV_per_atom": 4.07, "band_gap_eV": 0.69, "gap_is_direct": false, "least_direct_gap_eV": 0.73, "density_g_per_cm3": 3.86, "volume_Å3_per_atom": 21.75, "magnetic_order": "ferromagnetic", "kind_of_order_is_decided_in_this_method": false, "net_moment_μB_per_formula_unit": 1.0, "formation_energy_with_spin_orbit_eV_per_atom": -1.377, "band_gap_with_spin_orbit_eV": 0.62, "dimensions_of_bonding": 3, "is_polar": false, "nearest_neighbours_Å": {"Li–S": 2.74, "Sb–S": 2.77, "Ce–S": 2.83}, "neighbours": {"Li1": "6 S (2 at 2.74 and 4 at 2.75 Å) [LiS₆ octahedron, angles 87 to 93°]", "Li2": "6 S at 2.81 Å [LiS₆ octahedron]", "Ce": "6 S (4 at 2.83 and 2 at 2.84 Å) [CeS₆ octahedron]", "Sb": "6 S (2 at 2.77 and 4 at 2.78 Å) [SbS₆ octahedron]", "S1": "3 Li (1 at 2.74 and 2 at 2.81 Å), 2 Sb at 2.78 Å and 1 Ce at 2.84 Å", "S2": "3 Li (2 at 2.75 and 1 at 2.81 Å), 1 Sb at 2.77 Å and 2 Ce at 2.83 Å"}, "shortest_distances_of_other_pairs_Å": {"Li–Li": 3.89, "Li–Ce": 3.89, "Sb–Sb": 3.89, "Li–Sb": 3.95, "Ce–Sb": 3.95}, "lowest_mixture_of_other_formulas": [{"formula": "LiCeS2", "space_group": "Pnma", "share_of_atoms": 0.5, "formation_energy_eV_per_atom": -2.09, "structure_is_by_analogy": true}, {"formula": "LiSbS2", "space_group": "Pnma", "share_of_atoms": 0.5, "formation_energy_eV_per_atom": -0.787, "structure_is_from": "our own calculations"}], "energy_above_that_mixture_meV_per_atom": 57}, "structure": {"cell": {"a": 7.782, "b": 8.017, "c": 11.153}, "sites": [["Li", "4a", 0, 0, 0], ["Li", "4c", 0.25, 0.25, 0.25], ["Ce", "4b", 0, 0, 0.5], ["Sb", "4d", 0.25, 0.25, 0.75], ["S", "8h", 0, 0.003, 0.7547], ["S", "8i", 0.2427, 0.25, 0.9979]], "relaxed_in": "r²SCAN", "before_relaxation": {"source": "a calculated one from the Alexandria database", "space_group": "Imma", "cell": {"a": 7.804, "b": 8.002, "c": 11.11}, "sites": [["Li", "4a", 0, 0, 0], ["Li", "4c", 0.25, 0.25, 0.25], ["Ce", "4b", 0, 0, 0.5], ["Sb", "4d", 0.25, 0.25, 0.75], ["S", "8h", 0, 0.0014, 0.7543], ["S", "8i", 0.245, 0.25, 0.9998]]}}, "notes_on_the_results": {"notes": ["Another state ties with parallel spins, which are shown by convention.", "The lowest orders that were compared lie within 1 meV per magnetic atom of each other, so in this method the crystal would order only below about 10 K, if at all, unless other pairs of spins couple more strongly.", "Through its 6 S, Li1 shares edges with 6 Li, 2 Ce and 4 Sb, and corners with 6 Ce. Through its 6 S, Li2 shares edges with 6 Li, 4 Ce and 2 Sb, and corners with 6 Sb. Through its 6 S, Ce shares edges with 6 Li, 2 Ce and 4 Sb, and corners with 6 Li. Through its 6 S, Sb shares edges with 6 Li, 4 Ce and 2 Sb, and corners with 6 Li.", "The magnetic order is undecided, since the lowest states are too close to rank with confidence.", "The band gap is indirect, from the zone-boundary point k = (0, 0, 1) to the zone-boundary point k = (0, 0.5, 0.5). Both edges of the gap belong to the majority spin. The least direct gap within one spin lies at the zone-boundary point k = (0, 0.5, 0.5). Here k is in the reciprocal axes of the conventional cell."]}, "run_times": {"relaxation_and_ground_state": ["The learned potential PET-MAD, first guess at the structure, which DFT may not use (16 atoms): 12 s on 4 vCPUs (AMD EPYC).", "r²SCAN single point, 5 runs (16 atoms, spin-polarised): from 85 s (45 k-points, light settings) to 1.7 min (48 k-points, light settings) on 4 vCPUs (Intel Xeon), summing to 7.7 min.", "r²SCAN single point, 6 runs (spin-polarised): from 43 s to 2.4 min (both of those: 32 atoms, 24 k-points, light settings) on 16 vCPUs, summing to 10 min.", "r²SCAN relaxation, 5 runs (spin-polarised): from 29 s (16 atoms, 5×5×5 k-mesh, 2 steps) to 2.4 min (16 atoms, 72 k-points, 7 steps) on 16 vCPUs, summing to 7.5 min.", "r²SCAN single point (16 atoms, 45 k-points, light settings): 56 s on 4 vCPUs (Intel Xeon).", "r²SCAN single point with band energies, 3 runs (16 atoms, spin-polarised): from 75 s (45 k-points, bands at 11 k-points) to 1.9 min (128 k-points, bands at 92 k-points) on 16 vCPUs (Intel Xeon), summing to 4.7 min.", "r²SCAN+SOC single point with band energies (16 atoms, 45 k-points, bands at 11 k-points): 90 s on 16 vCPUs (AMD EPYC).", "Together these used 6.9 vCPU-hours."]}}